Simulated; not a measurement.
{"series": "Cu as an interstitial, at charge 0, at the grain boundaries of Si (diamond)", "what_changes": "the boundary", "about": "These values are gathered from the members' own records, and the series may have further members that aren't given here. A pair of members is compared in the methods that have both. The methods disagree on it if two put it in opposite orders, each by more than any stated margin, and it's otherwise too close to tell if one is within that margin. Signs are counted likewise. A percentage is null where the mean size is within the margin. Agreement between methods doesn't show that they're right.", "quantities": [{"quantity": "segregation energy, in eV: the guest's lowest form at the boundary less its lowest in the bulk, so negative where it's bound", "methods_and_checks": ["r²SCAN relaxations, from a learned potential's search, with the other methods as single points on those structures, scaled to their own lattices. They're at 0 K, with one guest in a small periodic cell. DD-PBE0 is the dielectric-dependent hybrid, with 8.5% of exact exchange, from r²SCAN's ε∞ of the crystal. A guest is kept to its named sort of site, in the bulk too, though it may prefer another. In our tests on 11 cases in semiconductors, twice the area moved the lowest segregation energy by 0.02 eV on average (5% of the mean size, and at most 0.15 eV). Harder searches on other potentials found a form over 0.05 eV lower, in the bulk or at the boundary, in none of 20 random cases. Too few measurements could be compared to pass or fail our segregation energies in semiconductors. The mean error of r²SCAN was 0.62 eV for 3 enthalpies in polycrystalline Si (52% of their size, with all of ours too weakly bound). The median of three of our higher-energy boundaries stood for a polycrystal."], "members": [{"member": "Σ19 (331)[1-10] symmetric tilt boundary", "note": "In DD-PBE0, in the perfect crystal and at the boundary, the program questioned a state or an energy (uneven_filling).", "r²SCAN": -0.32, "HSE06": -0.41, "DD-PBE0": -0.36, "PBEsol": -0.23}, {"member": "Σ5 (310)[001] symmetric tilt boundary", "note": "In DD-PBE0, in the perfect crystal and at the boundary, the program questioned a state or an energy (uneven_filling).", "r²SCAN": -0.37, "HSE06": -0.4, "DD-PBE0": -0.39, "PBEsol": -0.32}, {"member": "Σ5 (210)[001] symmetric tilt boundary", "note": "In DD-PBE0, in the perfect crystal and at the boundary, the program questioned a state or an energy (uneven_filling).", "r²SCAN": -0.43, "HSE06": -0.48, "DD-PBE0": -0.44, "PBEsol": -0.37}, {"member": "Σ13 (510)[001] symmetric tilt boundary", "note": "In DD-PBE0, in the perfect crystal, the program questioned a state or an energy (uneven_filling). In PBEsol, at the boundary, an electron or hole lies mostly in the host's states and not at the guest, so the energy depends on the cell's size and k-points.", "r²SCAN": -0.53, "HSE06": -0.46, "DD-PBE0": -0.46, "PBEsol": -0.41}, {"member": "Σ7 (321)[-111] symmetric tilt boundary", "note": "In DD-PBE0, in the perfect crystal, the program questioned a state or an energy (uneven_filling).", "r²SCAN": -0.7, "HSE06": -0.79, "DD-PBE0": -0.72, "PBEsol": -0.41}, {"member": "Σ5 (001) twist boundary", "note": "In DD-PBE0, in the perfect crystal and at the boundary, the program questioned a state or an energy (uneven_filling).", "r²SCAN": -0.57, "HSE06": -0.61, "DD-PBE0": -0.56, "PBEsol": -0.49}], "agreement": {"margin": 0.05, "all methods": {"on_each_member's_sign": {"agree": 6, "disagree": 0}, "on_each_pair's_order": {"agree": 7, "disagree": 1, "too_close_to_tell": 7}}, "HSE06 against r²SCAN": {"on_each_member's_sign": {"agree": 6, "disagree": 0}, "on_each_pair's_order": {"agree": 11, "disagree": 0, "too_close_to_tell": 4}, "mean_difference": -0.0383, "mean_absolute_difference_as_percent_of_the_mean_size": 12.7, "mean_absolute_difference_in_changes_between_members_as_percent_of_their_mean_size": 38.1}, "DD-PBE0 against r²SCAN": {"on_each_member's_sign": {"agree": 6, "disagree": 0}, "on_each_pair's_order": {"agree": 11, "disagree": 0, "too_close_to_tell": 4}, "mean_difference": -0.00167, "mean_absolute_difference_as_percent_of_the_mean_size": 5.8, "mean_absolute_difference_in_changes_between_members_as_percent_of_their_mean_size": 25.0}, "PBEsol against r²SCAN": {"on_each_member's_sign": {"agree": 6, "disagree": 0}, "on_each_pair's_order": {"agree": 8, "disagree": 1, "too_close_to_tell": 6}, "mean_difference": 0.115, "mean_absolute_difference_as_percent_of_the_mean_size": 23.6, "mean_absolute_difference_in_changes_between_members_as_percent_of_their_mean_size": 53.5}}}]}